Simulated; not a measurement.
{"material": "amorphous Al₆₀Ti₂₀Sr₁₃Hf₇ oxide", "family": "amorphous high-κ oxides", "design": {"base": "Al", "second": "Sr", "second_percent": 13, "third": "Hf", "third_percent": 7, "fourth": "Ti", "fourth_percent": 20, "nitrogen": 0}, "nominal_atomic_percent": {"Al": 23.35, "Hf": 2.72, "O": 61.09, "Sr": 5.06, "Ti": 7.78}, "method": "One cell of this glass, which learned potentials quenched from the melt and DFT then relaxed. One cell's values scatter about the glass's. Springs kept the hot anions from pairing. So fast a quench leaves more disorder than a real glass has, and the composition may really crystallise or unmix. VASP then calculated the cells in r²SCAN+rVV10 at one k-point, without spin. A cell counts as relaxed if no force is over 0.15 eV/Å. A learned potential proposes how the ions follow a strain or a field, and directions in which it slides are pinned. That can leave one cell's modulus a fifth too high. The moduli are Voigt's averages, an upper bound. Neighbours are counted within 1.32 times the cation's usual distance to its three nearest anions, and their means are over the cations. The mean bond length averages each kind of bond's median. The formation energy is from the elements' crystals and molecules, whose runs had their own cutoff and k-meshes, with no correction. The electrons' responses are plain r²SCAN's. The spectrum is of independent electrons on a finer mesh, with the empty bands raised by HSE06's shift. Tauc's line is fitted where α is 30,000 to 200,000 per cm, and no gap is given where it ends well below the cells' lowest transitions. The index is at 633 nm, from ε∞ in a finite field, with that spectrum's dispersion.", "check_against_measurements": {"summary": "Against measurements on dense films and bulk glasses of oxides and oxynitrides, this method's mean error, and its root-mean-square error in a change, were: density 1% low and 5% (45 cases); Young's modulus 18% low and 21% (29 cases); index 1% high and 3% (34 cases); dielectric constant κ 3% low and 37% (76 cases); Tauc gap 13% low and 23% (31 cases, and 1 with no value). Over amorphous materials of all sorts, they were 1% high and 2% for 50 bond lengths, and 1% high and 13% for 53 coordination numbers. No formation energy or thermal conductivity was compared.", "properties": {"density": {"bar": "met", "least_change_taken_as_resolved": "12%"}, "Young's modulus": {"bar": "missed, with an error in a change of 21% (23% among films), against a bar of 11% and 64% for predicting no change", "least_change_taken_as_resolved": "26%"}, "refractive index": {"bar": "missed, with an error in a change of 4.1% among films, against a bar of 3.5% and 19% for predicting no change", "least_change_taken_as_resolved": "7%"}, "dielectric constant κ": {"bar": "missed, with an error in a change of 37% (45% among films), against a bar of 15% and 90% for predicting no change", "least_change_taken_as_resolved": "57%"}, "Tauc gap": {"bar": "missed, with an error in a change of 23%, against a bar of 9% and 39% for predicting no change", "least_change_taken_as_resolved": "26%"}, "mean bond length": {"bar": "missed, with an error in a change of 2.7% among films, against a bar of 2% and 22% for predicting no change", "least_change_taken_as_resolved": "4%"}, "mean coordination number": {"bar": "missed, with an error in a change of 13% (15% among films), against a bar of 10% and 69% for predicting no change", "least_change_taken_as_resolved": "17%"}}}, "atoms_in_the_cell": {"Al": 24, "Hf": 3, "O": 63, "Sr": 5, "Ti": 8}, "density_g_per_cm3": 4.19, "youngs_modulus_gpa": 137.739, "mean_coordination": 5.525, "mean_bond_length_angstrom": 2.042, "formation_energy_ev_per_atom": -3.311, "static_dielectric_constant": 11.864, "refractive_index": 1.882, "tauc_gap_ev": 4.368, "bulk_modulus_gpa": 101.58, "shear_modulus_gpa": 54.057, "electronic_dielectric_constant": 3.437, "hse06_gap_between_levels_at_gamma_ev": 4.532, "failures": [], "structure_from_the_learned_potential": {"cubic_cell_side_angstrom": 10.663, "positions_angstrom": {"Al": [[7.053, 6.26, 1.125], [7.205, 4.249, 2.82], [9.428, 10.4, 5.582], [1.066, 5.917, 9.143], [3.947, 6.546, 7.993], [7.049, 0.941, 7.745], [9.915, 7.314, 10.543], [8.011, 3.804, 8.036], [9.743, 2.424, 2.174], [7.801, 6.36, 5.464], [9.453, 1.585, 9.602], [8.972, 4.246, 10.524], [10.523, 9.901, 8.457], [2.652, 0.056, 7.366], [4.16, 5.802, 5.11], [5.996, 4.407, 6.455], [8.326, 3.5, 4.831], [10.263, 10.153, 1.315], [5.965, 7.447, 3.841], [6.731, 9.221, 6.522], [5.678, 4.662, 9.723], [4.621, 9.622, 9.161], [5.123, 10.476, 4.213], [9.61, 7.65, 7.222]], "Hf": [[4.646, 3.016, 4.071], [2.17, 0.258, 10.366], [1.778, 4.593, 2.8]], "O": [[3.331, 6.841, 6.283], [10.507, 0.156, 10.253], [4.287, 4.119, 5.875], [1.481, 6.496, 2.135], [1.987, 1.56, 6.784], [4.19, 7.192, 3.865], [8.404, 10.052, 1.353], [9.162, 9.73, 3.998], [1.074, 3.905, 7.26], [6.733, 2.664, 7.517], [7.711, 7.661, 4.011], [10.151, 0.972, 7.991], [10.395, 8.312, 1.304], [5.62, 9.945, 0.017], [8.196, 7.221, 0.321], [10.234, 5.514, 10.189], [5.745, 9.045, 5.081], [5.991, 10.146, 7.887], [5.194, 5.129, 8.062], [7.869, 0.832, 9.3], [1.162, 7.401, 10.137], [8.211, 5.111, 4.122], [3.714, 0.475, 8.732], [5.726, 3.231, 2.379], [9.681, 8.369, 9.01], [6.152, 5.904, 2.677], [7.423, 4.458, 9.566], [10.474, 1.128, 5.34], [3.192, 9.783, 6.044], [3.868, 0.855, 1.057], [2.183, 2.322, 10.415], [9.118, 2.511, 0.486], [3.206, 4.691, 1.16], [10.53, 0.912, 2.312], [0.15, 3.765, 2.283], [3.679, 7.598, 1.428], [6.535, 3.375, 4.978], [0.251, 6.408, 7.668], [9.683, 3.521, 5.942], [1.58, 9.97, 8.55], [3.297, 9.229, 10.5], [4.876, 3.173, 10.257], [8.042, 4.792, 1.341], [2.729, 5.579, 8.839], [5.94, 6.133, 5.388], [7.816, 0.065, 6.334], [3.851, 9.744, 3.225], [9.467, 3.244, 8.819], [6.052, 8.44, 2.212], [6.494, 0.218, 3.159], [1.133, 5.213, 4.664], [7.686, 4.974, 6.789], [1.496, 8.538, 4.29], [10.186, 9.283, 6.748], [1.529, 9.888, 1.393], [9.574, 6.559, 5.767], [5.516, 5.913, 0.294], [7.764, 7.852, 6.927], [3.777, 4.916, 3.594], [8.349, 2.745, 3.209], [4.408, 1.247, 4.829], [2.873, 2.695, 2.803], [4.716, 7.994, 8.53]], "Sr": [[3.294, 3.236, 8.118], [6.682, 1.425, 0.893], [10.199, 7.219, 3.548], [1.801, 0.527, 3.757], [7.439, 8.952, 9.658]], "Ti": [[3.065, 8.375, 4.928], [7.68, 9.507, 2.928], [4.503, 9.386, 1.425], [4.314, 5.947, 1.917], [0.192, 5.096, 6.186], [1.794, 7.986, 1.046], [0.245, 2.163, 6.796], [3.563, 2.691, 0.883]]}}, "structure_relaxed_by_dft": {"cubic_cell_side_angstrom": 10.608, "positions_angstrom": {"Al": [[6.95, 6.502, 1.342], [7.182, 4.226, 2.833], [9.379, 10.526, 5.545], [0.986, 6.018, 9.18], [3.776, 6.486, 7.953], [7.019, 1.046, 7.753], [9.73, 7.495, 10.486], [8.189, 3.899, 7.955], [9.692, 2.426, 2.193], [7.812, 6.374, 5.434], [9.429, 1.706, 9.62], [8.932, 4.351, 10.577], [10.379, 9.951, 8.472], [2.633, 10.597, 7.306], [4.136, 5.738, 5.139], [6.014, 4.388, 6.562], [8.298, 3.396, 4.871], [10.251, 10.142, 1.34], [5.926, 7.346, 3.887], [6.812, 9.377, 6.368], [5.708, 4.592, 9.788], [4.74, 9.57, 9.048], [4.992, 10.336, 4.097], [9.66, 7.754, 7.077]], "Hf": [[4.678, 2.978, 4.116], [2.203, 0.236, 10.282], [1.814, 4.451, 2.746]], "O": [[3.195, 6.726, 6.247], [10.457, 0.232, 10.228], [4.319, 4.085, 5.955], [1.653, 6.371, 2.074], [2.015, 1.528, 6.747], [4.141, 7.09, 3.851], [8.429, 10.082, 1.44], [8.85, 9.816, 4.075], [1.111, 3.907, 7.157], [6.762, 2.824, 7.52], [7.712, 7.504, 3.863], [10.124, 1.103, 7.979], [10.346, 8.297, 1.361], [5.786, 9.624, 10.524], [8.042, 7.351, 0.317], [10.129, 5.69, 10.225], [5.84, 9.026, 4.946], [6.016, 10.123, 7.782], [5.153, 5.185, 8.154], [7.854, 1.029, 9.251], [1.155, 7.551, 10.071], [8.226, 5.026, 4.197], [3.736, 0.428, 8.644], [5.74, 3.118, 2.418], [9.509, 8.39, 8.884], [6.031, 5.738, 2.782], [7.455, 4.599, 9.506], [10.391, 1.329, 5.246], [3.029, 9.646, 5.938], [4.019, 0.76, 1.034], [2.267, 2.28, 10.416], [8.987, 2.57, 0.57], [3.297, 4.56, 1.181], [10.524, 0.945, 2.354], [0.089, 3.834, 2.188], [3.721, 7.566, 1.361], [6.525, 3.385, 5.034], [0.242, 6.435, 7.633], [9.396, 3.567, 6.262], [1.523, 9.95, 8.512], [3.366, 9.196, 10.432], [4.963, 3.076, 10.223], [8.023, 4.972, 1.444], [2.615, 5.545, 8.872], [5.911, 6.16, 5.4], [7.799, 0.304, 6.292], [3.694, 9.53, 3.254], [9.55, 3.403, 8.962], [6.089, 8.113, 2.128], [6.141, 10.568, 2.77], [0.999, 5.009, 4.585], [7.607, 5.245, 6.947], [1.304, 8.352, 4.147], [10.171, 9.416, 6.686], [1.548, 9.876, 1.371], [9.612, 6.618, 5.657], [5.539, 5.911, 0.345], [7.797, 7.945, 6.685], [3.701, 4.808, 3.674], [8.321, 2.699, 3.255], [4.435, 1.179, 4.811], [2.883, 2.587, 2.803], [4.609, 7.938, 8.396]], "Sr": [[3.277, 3.205, 8.156], [6.711, 1.288, 0.781], [10.047, 6.739, 3.267], [1.803, 0.512, 3.768], [6.901, 7.238, 8.848]], "Ti": [[2.891, 8.279, 4.757], [7.612, 9.381, 2.847], [4.659, 9.32, 1.316], [4.248, 5.92, 1.965], [0.178, 5.122, 6.17], [1.845, 7.984, 1.053], [0.314, 2.203, 6.77], [3.675, 2.583, 0.935]]}}, "run_times": ["melt and quench on the learned potential PET-MAD-S 1.6 (with VASP's single points, to correct its pressure), 6 runs (100 to 105 atoms): 5,752 to 9,079 s each on 4 vCPUs (AMD EPYC).", "r²SCAN+rVV10 relaxation in VASP, 6 runs (100 to 105 atoms): 389 to 7,884 s each on 16 vCPUs (AMD EPYC, Intel Xeon).", "r²SCAN response to a field in VASP, 4 runs (100 to 103 atoms): 958 to 1,653 s each on 16 vCPUs (AMD EPYC, Intel Xeon).", "r²SCAN+rVV10 force constants in VASP, 4 runs (100 to 103 atoms): 720 to 1,220 s each on 16 vCPUs (AMD EPYC, Intel Xeon).", "r²SCAN+rVV10 elastic constants in VASP, 5 runs (100 to 105 atoms): 732 to 1,157 s each on 16 vCPUs (AMD EPYC, Intel Xeon).", "HSE06 levels in VASP, 4 runs (100 to 103 atoms): 178 to 269 s each on 16 vCPUs (AMD EPYC, Intel Xeon).", "r²SCAN optical spectrum in VASP, 4 runs (100 to 103 atoms): 573 to 994 s each on 16 vCPUs (AMD EPYC).", "r²SCAN+rVV10 elastic constants in VASP, with no result: 1,267 s on 16 vCPUs (AMD EPYC)."]}